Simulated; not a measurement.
{"formula": "BaSnSi2O6", "space_group": "Cmcm", "property": "Seebeck coefficient against doping and temperature", "of": {"carriers": "holes"}, "method": {"name": "Boltzmann equation at a constant relaxation time, on r²SCAN's bands with spin–orbit coupling", "program": "The DFT code and BoltzTraP2 26.3.1", "known_error": "In our only tests with gaps over 1 eV in r²SCAN, on three oxides and TiCoSb, whose gaps reach 2.2 eV, it fell short of all 14 measured coefficients, typically by a third."}, "notes": ["BoltzTraP2 interpolated the bands from 188 k-points that symmetry leaves distinct, and misses further points near the edges by about 1 meV.", "Each mass is that of one parabolic band with as many holes and the same conductivity or Seebeck coefficient.", "The values without an axis are for grains of all orientations side by side.", "While one sign of carrier conducts, the coefficient depends on how the relaxation time changes with energy, and not on its length. The second set of values has scattering in proportion to the density of states, which in doped crystals missed measurements by more, nearly always falling short, and sometimes had the wrong sign.", "Doping only moves the Fermi level in the static crystal's bands, which is crude at 10²¹ per cm³. Phonon drag and polarons are left out, and whether the crystal can be so doped or so heated isn't calculated.", "The remaining notes are on the crystal's structure and ground state.", "The gap in r²SCAN is typically 20 to 30% too narrow, by our tests."], "caution": "Some of these results are doubtful; see the notes after them.", "structure": {"cell": {"a": 5.435, "b": 15.449, "c": 7.205}, "sites": [["Ba", "4c", 0, 0.2851, 0.25], ["Sn", "4c", 0, 0.5792, 0.25], ["Si", "8f", 0, 0.104, 0.5268], ["O", "4a", 0, 0, 0], ["O", "4c", 0, 0.8727, 0.25], ["O", "16h", 0.2463, 0.147, 0.057]], "relaxed_in": "r²SCAN", "starting_structure": "a guess, made by putting other elements into another crystal's structure, and relaxing or resizing it with learned potentials"}, "values": {"net_doping_per_cm3": [1e+18, 1e+19, 1e+20, 1e+21], "seebeck_coefficient_microvolt_per_K": {"300 K": [761, 563, 365, 169], "600 K": [813, 614, 416, 215], "900 K": [830, 632, 433, 231]}, "seebeck_coefficient_with_scattering_by_density_of_states_microvolt_per_K": {"300 K": [755, 557, 359, 168], "600 K": [825, 627, 428, 231], "900 K": [855, 657, 458, 259]}, "seebeck_coefficient_by_axis_microvolt_per_K": {"a": {"300 K": [771, 573, 375, 178], "600 K": [819, 620, 422, 220], "900 K": [832, 634, 435, 232]}, "b": {"300 K": [720, 522, 324, 134], "600 K": [788, 589, 391, 196], "900 K": [817, 618, 420, 221]}, "c": {"300 K": [749, 551, 352, 153], "600 K": [801, 602, 404, 204], "900 K": [826, 627, 428, 228]}}, "conductivity_over_relaxation_time_1e18_per_ohm_m_s": {"300 K": [0.0045, 0.045, 0.45, 4.6], "600 K": [0.0047, 0.047, 0.47, 4.8], "900 K": [0.0047, 0.047, 0.47, 4.7]}, "conductivity_over_relaxation_time_by_axis_1e18_per_ohm_m_s": {"a": {"300 K": [0.0091, 0.091, 0.92, 9.8], "600 K": [0.01, 0.1, 1.0, 11], "900 K": [0.01, 0.1, 1.0, 10]}, "b": {"300 K": [0.0014, 0.014, 0.13, 1.1], "600 K": [0.0011, 0.011, 0.11, 1.0], "900 K": [0.00098, 0.0098, 0.098, 0.94]}, "c": {"300 K": [0.003, 0.03, 0.3, 3.0], "600 K": [0.0029, 0.029, 0.28, 2.8], "900 K": [0.0027, 0.027, 0.27, 2.7]}}, "fermi_level_below_the_valence_band_top_eV": {"300 K": [-0.17, -0.11, -0.05, 0.03], "600 K": [-0.38, -0.26, -0.14, -0.01], "900 K": [-0.6, -0.42, -0.24, -0.05]}, "conductivity_mass_in_electron_masses": {"300 K": [6.2, 6.2, 6.2, 6.1], "600 K": [5.9, 5.9, 5.9, 5.9], "900 K": [6.0, 6.0, 6.0, 6.0]}, "seebeck_mass_in_electron_masses": {"300 K": [8.0, 8.0, 7.9, 7.3], "600 K": [5.9, 5.9, 5.9, 5.5], "900 K": [4.5, 4.5, 4.5, 4.2]}, "highest_power_factor_over_relaxation_time_1e10_W_per_m_K2_s": {"300 K": 13, "600 K": 22, "900 K": 25}, "doping_at_that_power_factor_per_cm3": {"300 K": 1e+21, "600 K": 1e+21, "900 K": 1e+21}, "seebeck_coefficient_at_that_power_factor_microvolt_per_K": {"300 K": 169, "600 K": 215, "900 K": 231}, "gap_of_these_bands_eV": 4.05}, "ground_state": {"method": "r²SCAN", "program": "dft", "energy_above_hull_meV_per_atom": 1, "magnetic_order": "none"}, "notes_on_the_results": {"notes": ["The holes are so heavy that they may hop rather than move in bands, which the calculation assumes.", "The bands have a gap of 4.05 eV, against a gap of 4.07 eV without spin–orbit coupling.", "Within 0.3 eV of their top, the valence bands have maxima at the zone-boundary point k = (0.5, 0.5, 0) (one valley) and at the zone-boundary point k = (0.5, 0.5, 0.5) (one valley, 0.06 eV lower). Here k is in the reciprocal axes of the conventional cell. Valleys with a barrier of under 15 meV between them count as one.", "The highest power factor is sought among the dopings of 10¹⁷ to 10²¹ per cm³ that give the coefficient the carriers' own sign, and leave the Fermi level within 0.5 eV of the gap. At 300, 600 and 900 K it is still rising at one of those limits."]}, "run_times": {"this_property": ["r²SCAN+SOC single point with band energies, 3 runs (20 atoms, 36 k-points): from 20 s (bands at 34 k-points) to 79 s (bands at 164 k-points) on 16 vCPUs (AMD EPYC), summing to 2.0 min.", "BoltzTraP2, band interpolation and Boltzmann transport (20 atoms, 8 bands, 188 irreducible k-points): 4 s on 4 vCPUs (Intel Xeon).", "BoltzTraP2, band interpolation and search for valleys (20 atoms, 8 bands, 188 irreducible k-points): 2 s on 4 vCPUs (Intel Xeon).", "Together these used 33 vCPU-minutes."]}}